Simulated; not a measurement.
{"formula": "C16H16O5", "space_group": "P2_1", "property": "spin–orbit splittings at the band edges", "method": {"name": "r²SCAN with spin–orbit coupling", "program": "dft", "known_error": "In our tests on 11 semiconductors with no atom heavier than tellurium, r²SCAN's split-off energies were typically 5% under the measured ones (in Carrier and Wei, arXiv:cond-mat/0403409), while its gaps are usually too narrow, and its spin splittings have had only one test against measurement (Sakano et al., arXiv:1205.3005)."}, "notes": ["The bands, and so the gap, were made self-consistent with spin–orbit coupling, with no atom moved.", "Coordinates of k are in the reciprocal axes of the conventional cell.", "The remaining notes are on the crystal's structure and ground state.", "In a crystal of molecules, the gap in r²SCAN+rVV10 was typically 35 to 45% narrower than by G₀W₀ in our tests."], "structure": {"cell": {"a": 7.897, "b": 6.011, "c": 13.617, "beta": 90.11}, "sites": [["C", "2a", 0.0295, -0.0013, 0.0876], ["C", "2a", 0.0363, 0.0969, 0.6967], ["C", "2a", 0.086, 0.4562, 0.3621], ["C", "2a", 0.0949, 0.1611, 0.2316], ["C", "2a", 0.1161, 0.5701, 0.869], ["C", "2a", 0.1376, 0.5328, 0.4538], ["C", "2a", 0.1564, 0.2598, 0.3223], ["C", "2a", 0.165, 0.0558, 0.1524], ["C", "2a", 0.2117, 1, 0.7043], ["C", "2a", 0.2613, 0.4163, 0.5058], ["C", "2a", 0.2896, 0.1561, 0.3738], ["C", "2a", 0.298, 0.5545, 0.8945], ["C", "2a", 0.3398, 0.2317, 0.4657], ["C", "2a", 0.3947, 0.774, 0.9098], ["C", "2a", 0.4339, 0.9078, 0.8176], ["C", "2a", 0.4238, 0.5722, 0.1676], ["H", "2a", 0.0117, 0.6272, 0.2293], ["H", "2a", 0.0373, 0.9126, 0.0181], ["H", "2a", 0.0493, 0.2593, 0.6612], ["H", "2a", 0.084, 0.6841, 0.4842], ["H", "2a", 0.2977, 0.021, 0.1433], ["H", "2a", 0.2797, 0.6337, 0.6113], ["H", "2a", 0.3058, 0.4557, 0.9617], ["H", "2a", 0.3288, 0.8817, 0.9622], ["H", "2a", 0.3072, 0.4832, 0.1497], ["H", "2a", 0.3628, 0.4589, 0.8372], ["H", "2a", 0.4012, 0.6697, 0.2336], ["H", "2a", 0.4367, 0.1446, 0.5068], ["H", "2a", 0.4748, 0.9532, 0.3657], ["H", "2a", 0.4624, 0.7975, 0.7561], ["H", "2a", 0.4532, 0.6849, 0.1071], ["H", "2a", 0.5168, 0.7317, 0.9431], ["O", "2a", 0.0775, 0.6664, 0.7812], ["O", "2a", 0.2804, 0.0322, 0.7925], ["O", "2a", 0.283, 0.9045, 0.6372], ["O", "2a", 0.3111, 0.4778, 0.598], ["O", "2a", 0.3671, 0.98, 0.3316]], "relaxed_in": "r²SCAN+rVV10", "starting_structure": "a measured one from the Crystallography Open Database"}, "values": {"r²SCAN_gap_without_the_coupling_eV": 3.34, "r²SCAN_gap_with_the_coupling_eV": 3.34, "valence_top_at": "Γ", "conduction_bottom_at": "zone-boundary point k = (0.5, 0, 0)", "valence_spin_splitting_meV": 0, "valence_spin_splitting_coefficient_α_eV_Å": "under 0.05", "conduction_spin_splitting_meV": 0, "conduction_spin_splitting_coefficient_α_eV_Å": "under 0.05"}, "ground_state": {"method": "r²SCAN+rVV10", "program": "dft", "energy_above_hull_meV_per_atom": 195, "magnetic_order": "none"}, "notes_on_the_results": {"notes": ["Without the coupling, neither edge is a threefold level that lies clear of the other bands, so no split-off energy is given.", "Spins at the valence edge: the band's two branches lie within 1 meV of each other. Near Γ they have no splitting that is linear in k, or one with a coefficient under 0.05 eV Å.", "Spins at the conduction edge: the band's two branches lie within 1 meV of each other. Near the zone-boundary point k = (0.5, 0, 0) they have no splitting that is linear in k, or one with a coefficient under 0.05 eV Å."]}, "run_times": {"this_property": ["r²SCAN single point, 2 runs (74 atoms): 15 s (18 k-points) and 55 s (60 k-points) on 16 vCPUs (Intel Xeon).", "r²SCAN single point with band energies, 2 runs (74 atoms, 18 k-points): 22 s (bands at 10 k-points) and 41 s (bands at 45 k-points) on 16 vCPUs (Intel Xeon).", "r²SCAN+SOC single point with band energies (74 atoms, 18 k-points, with a search for the band edges over many further k-points): 4.1 min on 16 vCPUs (Intel Xeon).", "Together these used 1.7 vCPU-hours."]}}